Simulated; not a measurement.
{"formula": "Y2NiGa3", "space_group": "Cm", "property": "relaxed structure and formation energy", "method": {"name": "r²SCAN", "program": "dft", "known_error": "On alloys and other crystals with few anions or none in our tests, it missed measured formation enthalpies by 0.05 eV per atom and volumes by 1.5% on average. Its competing phases and elements may have used any of our builds. Put on one zero, their energies agreed within 0.13 meV per atom in nine of ten, but about one magnetic run in fifty ended in another state."}, "notes": ["A learned potential took the relaxation's first steps, and DFT finished it. No distortion of lower symmetry was looked for, except any that an order of spins or orbitals brings, so the crystal may be unstable against one.", "The hull is built from a list of measured and predicted phases of these elements, in the same method. Most of those were relaxed by a learned potential and then loosely by DFT, which in a few left the potential's cell as it was.", "In our tests the cohesive energies of 22 transition metals missed by 0.4 eV per atom on average, and a compound carries its elements' errors in proportion.", "The states at the Fermi level are averaged over about 0.1 eV.", "A label such as Y1 counts that element's sites, in the structure's order.", "The formation energy is relative to hcp Y (ferromagnetic in r²SCAN, unlike the real metal; the moments lower that metal by about 40 meV per Y atom), ferromagnetic fcc Ni and α-Ga."], "caution": "Some of these results are doubtful; see the notes after them.", "values": {"formation_energy_eV_per_atom": -0.705, "energy_above_hull_meV_per_atom": 33, "cohesive_energy_eV_per_atom": 4.27, "band_gap_eV": 0.0, "states_at_fermi_level_per_eV_per_atom": 0.39, "unenhanced_sommerfeld_coefficient_mJ_per_K2_per_mol_of_atoms": 0.92, "density_g_per_cm3": 6.48, "volume_Å3_per_atom": 19.04, "magnetic_order": "none", "dimensions_of_bonding": 3, "is_polar": true, "nearest_neighbours_Å": {"Ni–Ga": 2.45, "Ga–Ga": 2.59, "Y–Ga": 2.96}, "neighbours": {"Y1": "9 Ga at 2.97 to 3.26 Å, 3 Ni (1 at 3.11 and 2 at 3.21 Å) and 2 Y at 3.58 and 3.62 Å", "Y2": "9 Ga at 2.96 to 3.35 Å, 3 Ni (2 at 3.00 and 1 at 3.01 Å) and 2 Y at 3.58 and 3.62 Å", "Ni": "4 Ga (3 at 2.45 and 1 at 2.68 Å) and 6 Y at 3.00 to 3.21 Å", "Ga1": "3 Ga (2 at 2.59 and 1 at 2.66 Å), 1 Ni at 2.68 Å and 6 Y at 2.96 to 3.26 Å", "Ga2": "1 Ni at 2.45 Å, 3 Ga (2 at 2.59 and 1 at 2.95 Å) and 6 Y (2 at 2.97, 3 at 3.07 and 1 at 3.35 Å)", "Ga3": "2 Ni at 2.45 Å, 2 Ga at 2.66 and 2.95 Å and 6 Y at 3.04 to 3.18 Å"}, "lowest_mixture_of_other_formulas": [{"formula": "YNiGa2", "space_group": "Cmmm", "share_of_atoms": 0.667, "formation_energy_eV_per_atom": -0.708, "structure_is_by_analogy": true}, {"formula": "YGa", "space_group": "Cmcm", "share_of_atoms": 0.333, "formation_energy_eV_per_atom": -0.764, "structure_is_from": "the Materials Project"}], "energy_above_that_mixture_meV_per_atom": 23}, "structure": {"cell": {"a": 10.202, "b": 4.318, "c": 7.101, "beta": 133.08}, "sites": [["Y", "2a", 0, 0, 0], ["Y", "2a", 0.0815, 0, 0.5826], ["Ni", "2a", 0.3696, 0, 0.5673], ["Ga", "2a", 0.3737, 0, 0.1933], ["Ga", "2a", 0.6856, 0, 0.9716], ["Ga", "2a", 0.7144, 0, 0.4149]], "relaxed_in": "r²SCAN", "before_relaxation": {"source": "a calculated one from the Alexandria database", "space_group": "Cm", "cell": {"a": 10.256, "b": 4.359, "c": 7.124, "beta": 132.91}, "sites": [["Y", "2a", 0, 0, 0], ["Y", "2a", 0.0856, 0, 0.5863], ["Ni", "2a", 0.3705, 0, 0.5688], ["Ga", "2a", 0.3752, 0, 0.1969], ["Ga", "2a", 0.6866, 0, 0.9724], ["Ga", "2a", 0.7156, 0, 0.4139]]}}, "notes_on_the_results": {"notes": ["The crystal lies 33 meV per atom above another structure of this formula, one built by analogy with a form of Lu₂CoGa₃, in space group P6_3/mmc. That structure has a formation energy of −0.737 eV per atom and 19.1 Å³ per atom, and is listed with 24 atoms in its primitive cell. On its own mesh of k-points, that structure's gap is zero in r²SCAN.", "The YNiGa₂ in the mixture lies 14 meV per atom below a measured form, which is in space group Cmcm (COD 1523101).", "The relaxed crystal is itself among the listed phases, one built by analogy with a form of Ho₂NiGa₃.", "No lower state came from starting with parallel or opposed spins."]}, "run_times": {"relaxation_and_ground_state": ["The learned potential PET-OMat, first guess at the structure, which DFT may not use (6 atoms): 8 s on 4 vCPUs (AMD EPYC).", "r²SCAN single point, 7 runs (6 atoms): from 12 s (288 k-points, light settings) to 51 s (768 k-points) on 4 vCPUs (Intel Xeon), summing to 3.1 min.", "r²SCAN single point, 4 runs (12 atoms, spin-polarised, light settings): from 27 s (160 k-points) to 43 s (144 k-points) on 16 vCPUs (Intel Xeon), summing to 2.2 min.", "r²SCAN relaxation (6 atoms, 360 k-points, 5 steps): 19 s on 16 vCPUs (Intel Xeon).", "r²SCAN single point with band energies (6 atoms, 384 k-points, bands at 554 k-points): 18 s on 16 vCPUs (Intel Xeon).", "Together these used 57 vCPU-minutes."]}}